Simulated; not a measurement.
{"formula": "Ga2O3", "space_group": "Pbcn", "property": "point defect", "of": {"defect": "C on O's site", "site": ["O", "8d", 0.1538, 0.3925, 0.3971]}, "method": {"name": "HSE06 supercell at one k-point, with the atoms held where r²SCAN left them after a search in PBEsol, and corrected for its size", "program": "VASP 6.6.1, with our DFT code for the band gap and the permittivities, and pydefect 0.10.1 for the correction"}, "notes": ["The remaining notes are on the crystal's structure and ground state.", "The gap in r²SCAN is typically 20 to 30% too narrow, by our tests."], "caution": "Some of these results are doubtful; see the notes after them.", "structure": {"cell": {"a": 7.351, "b": 4.996, "c": 5.11}, "sites": [["Ga", "8d", 0.1138, 0.2473, 0.0286], ["O", "4c", 0, 0.9525, 0.25], ["O", "8d", 0.1538, 0.3925, 0.3971]], "relaxed_in": "r²SCAN", "starting_structure": "a calculated one from the Materials Cloud three-dimensional crystals database, as copied in the data set Massive Atomic Diversity"}, "values": {"host_band_gap_eV": 4.3, "stable_charges": [4, 0, -1, -2], "further_charges_may_be_stable": true, "transition_levels": [{"charges": "+4/0", "above_valence_band_eV": 2.97, "below_conduction_band_eV": 1.33}, {"charges": "0/-1", "above_valence_band_eV": 3.11, "below_conduction_band_eV": 1.19}, {"charges": "-1/-2", "above_valence_band_eV": 3.66, "below_conduction_band_eV": 0.64}]}, "ground_state": {"method": "r²SCAN", "program": "our DFT code", "energy_above_hull_meV_per_atom": 77, "magnetic_order": "none"}, "notes_on_the_results": {"notes": ["Charges from +4 to −2 were calculated, in a supercell of 80 atoms whose images lie 10.0 Å apart. There, at one mean-value k-point, away from Γ, VASP relaxed 23 defect structures with PBEsol, and then, with r²SCAN, the best at each charge that the defect held. A relaxation stops, often at its first step in the second functional, once it is predicted to gain under 4 meV more in the first or 8 meV in the second, and that gain is counted. One that runs out of steps may have up to 50 meV left. The size correction (after Kumagai and Oba) uses a static permittivity of 13.2 to 19.3 by axis. Of two sites it is on the one that is lowest at a charge of −2, by 0.48 eV in PBEsol. Its other charges were started only there, and on another site its levels may differ.", "VASP then ran HSE06 on seven of the defect's structures and on the perfect cell, with the atoms held. Those are the states that were stable in r²SCAN or might become so, and the hybrid hasn't tested any other charge. The valence-band top is the perfect cell's highest level, moved by r²SCAN's step from its k-point to the true top, and the gap of 4.3 eV is HSE06's by our DFT code.", "As the Fermi level rises through the gap, the defect's charge goes from +4 to 0, then −1, then −2. (+4/0) lies 2.97 eV above the valence-band top and 1.33 eV below the conduction-band bottom. It takes more than one electron at once (negative U), and there the charge +3 lies 0.49 eV higher, +2 lies 0.23 eV higher and +1 lies 0.36 eV higher. (0/−1) lies 3.11 eV above the valence-band top and 1.19 eV below the conduction-band bottom. (−1/−2) lies 3.66 eV above the valence-band top and 0.64 eV below the conduction-band bottom.", "Counting from the valence-band top, the study from r²SCAN's energies, in the same gap, has (+4/0) at 2.83 eV; (0/−1) at 2.89 eV; (−1/−2) at 3.80 eV.", "At a charge of −2, it has 4 Ga at 1.90 to 1.96 Å, where O had 4 Ga at 1.94 to 2.13 Å. At a charge of −1, with one unpaired electron and 55% of the atoms' spin on one C, it has 4 Ga at 1.92 to 2.15 Å, where O had 4 Ga at 1.94 to 2.13 Å. At a charge of 0, it has 1 O at 1.62 Å and 3 Ga at 1.86 to 2.02 Å, where O had 4 Ga at 1.94 to 2.13 Å (of which 1 Ga is now 2.96 Å away), and lies 0.7 Å off the site. At a charge of +4, it has 3 O at 1.38 to 1.43 Å and 1 Ga at 1.92 Å, where O had 4 Ga at 1.94 to 2.13 Å (of which 3 Ga are now 2.63 to 3.04 Å away), and lies 1.2 Å off the site, and one O atom has moved 2.3 Å towards the defect's site.", "No charge more positive than +4 was calculated, though it may reach one, so a level may be missing. Only the nearest neighbours are listed, so longer bonds may be left out.", "HSE06 often makes so wide a gap too narrow, by a few tenths of an eV or, in the widest, by over 2 eV, so levels may lie further from one edge or both than is given, and one just inside the true gap may be missed.", "The remaining notes are on the crystal's structure and ground state.", "The crystal lies 77 meV per atom above another structure of this formula, a measured one (COD 2004987) in space group C2/m."], "on_the_method": {"known_error": "Only two deep acceptors' levels were checked, which were 0.06 and 0.13 eV deeper than measured."}}, "run_times": {"this_property": ["Our DFT code, r²SCAN single point (20 atoms, 75 k-points): 8 s on 4 vCPUs (AMD EPYC).", "Our DFT code, HSE06 single point with band energies (20 atoms, 36 k-points, bands at 4 k-points): 67 s on 16 vCPUs (AMD EPYC).", "Our DFT code, r²SCAN single point with band energies (20 atoms, 96 k-points, bands at 4 k-points): 11 s on 4 vCPUs (AMD EPYC).", "Our DFT code, r²SCAN DFPT Γ-point phonons, permittivity and Born charges with their ground state (20 atoms, 75 k-points, further k-points of its own for the field's response): 37 s on 16 vCPUs (AMD EPYC).", "pydefect, finite-size charge corrections, 32 runs: 1 to 3 s each on 4 vCPUs (AMD EPYC), summing to 70 s.", "Its runs, timed or not, include those on the perfect crystal, and the semilocal search for the defect's structures."]}}